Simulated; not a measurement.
{"fragment": "CH2CH", "formula": "C2H3", "face": "D0₂₃-ZrAl₃(110)", "about": "Part of a network of reactions for the thermal atomic layer deposition of ZrAl3 on itself. The slab was cut from the crystal at rev-vdW-DF2's lattice (a = 4.007, c = 17.296 Å), and is 8.6 Å thick, with its lowest 57% of atoms held and Al outermost. In rev-vdW-DF2 it had the lowest surface energy of 26 endings of 5 low-index faces that aren't polar, each in its smallest cell, at chemical potentials midway between those of the film's equilibria with its two neighbouring solids. In rev-vdW-DF2's tests of this slab with Cl, CO and an adatom, a finer k-mesh than the energies' moved an energy of adsorption by up to 0.03 eV (1.9%), a wider cell (where the site was the same) by 0.01 eV (0.7%), and more held layers by 0.05 eV (3.6%), where the percentages are of those energies' mean size. The film is taken to be this form of the crystal, though it may grow in another, or be amorphous.", "method": "Plane-wave PAW DFT. rev-vdW-DF2 made the structures and vibrations, from starts that learned potentials proposed, and r²SCAN+rVV10, optB88-vdW and RPBE are single points on those structures. optB88-vdW is close kin to rev-vdW-DF2, so their agreement shows little, and RPBE has no dispersion, so it binds large fragments too weakly. A star marks what is adsorbed. Each fragment is alone in its cell on a clean face, where a film that grows is crowded and rough. Energies are electronic, with no zero-point energy unless they say so. The slab is Al66Zr18, with its lowest 48 atoms held, in a cell of 1.47 nm² by 25 Å, with a dipole correction. Its k-mesh is 2×2 shifted for structures and 3×3 shifted for energies, which are extrapolated from a Gaussian smearing of 0.2 eV. Each energy had a search for lower electronic states. rev-vdW-DF2's also tested for a magnet, and the other methods have spin only where it found one. Free molecules and solids were relaxed in rev-vdW-DF2 too, in cells and meshes of their own, and each method has one cutoff for them and the slab. Atoms count as bonded within 1.22 times the sum of their covalent radii plus 0.1 Å, and hollows of different stacking aren't told apart. Wavenumbers are with the slab held still, so by the reduced mass the stretch of a bond to one of its atoms is too low, by up to about half where that atom is much the lighter.", "search": "The learned potential PET-MAD relaxed 40 starts, which were made by docking it at random sites. It then tried 16 changes to the lowest. Another learned potential relaxed 96 more starts. DFT relaxed 3 of the proposed structures.", "known_errors": ["Against 9 binding energies of H, O and small molecules on Ru, Rh and Ir, derived from measurements, the mean absolute error was 0.33 eV (29% of the mean size) in rev-vdW-DF2, 0.49 (43%) in r²SCAN+rVV10, 0.33 (29%) in optB88-vdW and 0.29 (25%) in RPBE. In rev-vdW-DF2, all of them were too strong. RPBE's error is mostly that of NH₃ and two alkanes, which it binds too weakly or not at all. In rev-vdW-DF2, 7 differences between them of over 0.2 eV (0.61 on average) were 25% off, and 100% had the right sign. So rev-vdW-DF2 missed our pass mark (0.2 eV and 25%, with differences under 50% off and 85% right in sign). Trends between faces are barely tested. No measured case had a halogen, a precursor or a large ligand, or was on Mo or a compound.", "A random 75 early fragments were searched again, about three times as hard and from another seed. In rev-vdW-DF2 that found a state over 0.1 eV lower (3% of a mean formation energy) in 6 of them, by at most 0.8 eV. The larger ones among them had had about 50 to 65 starts on PET-MAD, where later ones have 112."], "formation_energy_eV": {"reaction": "2 CH4(g) → CH2CH* + 2.5 H2(g)", "rev-vdW-DF2": 1.88, "r²SCAN+rVV10": 2.07, "optB88-vdW": 1.83, "RPBE": 2.4, "range": "0.57 eV, 28% of their mean size (0.24 eV without RPBE)", "signs": "agree"}, "in_rev-vdW-DF2": {"bonded": "C to 2 Al; C to 1 Al", "bonds_to_the_slab_Å": {"C1–Al(s)": [2.02, 2.24], "C3–Al(s)": [2.31]}, "own_bonds_Å": {"C1–H2": 1.1, "C1–C3": 1.39, "C3–H4": 1.09, "C3–H5": 1.1}, "bader_charge_e": -1.09, "bader_charges_e": {"C1": -0.91, "H2": 0.03, "C3": -0.28, "H4": 0.04, "H5": 0.04}, "work_function_eV": {"clean": 4.21, "with_it": 4.05}, "largest_move_of_a_slab_atom_Å": 0.14, "wavenumbers_cm-1": "97 186 231 301 428 536 862 930 946 1210 1285 1463 2972 2997 3081", "poses_and_their_eV_above_it_on_the_structures_mesh": [["C to 2 Al; C to 1 Al", 0.0], ["C to 2 Al and 1 Zr; C to 1 Al and 1 Zr", 0.04], ["C to 2 Al and 1 Zr; H to 1 Zr; C to 1 Al", 0.31]], "structure_Å": "C1 0.00 0.00 1.55; H2 0.65 -0.80 1.95; C3 -1.27 0.08 2.11; H4 -1.94 0.90 1.87; H5 -1.59 -0.58 2.92; Al(s) -1.35 -0.98 0.06; Al(s) 0.79 1.15 0.10"}, "run_times": ["a search for a fragment's poses with the learned potential PET-MAD (89 atoms): 187 s on 16 vCPUs (Intel Xeon).", "relaxations with a learned potential, and not DFT (89 atoms): 12 s on one shared H100.", "rev-vdW-DF2 relaxation of a slab, 4 runs (84 to 89 atoms): 34 to 169 s each on 16 vCPUs (AMD EPYC, Intel Xeon).", "rev-vdW-DF2 single point on a slab, with a search for lower electronic states, 4 runs (84 to 89 atoms): 63 to 748 s each on 16 vCPUs (AMD EPYC, Intel Xeon).", "r²SCAN+rVV10 single point on a slab, with a search for lower electronic states, 2 runs (84 to 89 atoms): 99 to 170 s each on 16 vCPUs (AMD EPYC).", "optB88-vdW single point on a slab, with a search for lower electronic states, 2 runs (84 to 89 atoms): 56 to 60 s each on 16 vCPUs (AMD EPYC, Intel Xeon).", "RPBE single point on a slab, with a search for lower electronic states, 2 runs (84 to 89 atoms): 31 to 112 s each on 16 vCPUs (AMD EPYC, Intel Xeon).", "rev-vdW-DF2 force constants of an adsorbate by finite differences in the DFT code (89 atoms): 374 s on 16 vCPUs (AMD EPYC)."]}